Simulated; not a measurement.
{"formula": "Cr5Ir", "space_group": "P4/mmm", "property": "optical response and colour of a metal", "method": {"name": "r²SCAN", "program": "dft", "known_error": "In our tests on 21 metals, its reflectance near 633 nm missed the measured one by 4 percentage points in the median, but by 19 to 28 in copper, TiN and AuAl₂, and in an earlier test by 38 in VN."}, "notes": ["The spectrum is that of independent particles, without local fields or spin–orbit coupling. The free electrons' damping isn't calculated, but taken as 0.1 eV. The transitions between bands are smeared by 0.1 eV, and their lifetimes, which would smooth peaks and dips, are left out.", "A reflectance is a flat surface's at normal incidence, and the colour is that of its mirror reflection in daylight. They and ε are means over polarisations. The film is free-standing and has that mean ε, and the sunlight is AM1.5G. The sphere is far smaller than the wavelength, and a value for a range is a mean over photon energy.", "These are the figures of the magnetic order that is given, and can change much with that order. The plasma energy and colour can be far off if the moments are false.", "The lowest plasmon is taken as the first energy at which ε₁ rises through zero with an ε₂ under 2, or under 5 if that zero is sharp. The strongest peak of energy loss can lie far higher. Over 8 eV ε₁ often grazes zero, so the plasmon can be many eV wide, and another zero could have counted. Its energy hasn't been tested against measurement.", "The remaining notes are on the crystal's structure and ground state.", "r²SCAN puts the magnetic metals Cr, Fe and Co too low in energy beside many of their compounds, so one that has been made can seem unstable, most of all where that element is among its competing phases.", "r²SCAN can give a metal moments that are too large, or that the real one lacks, and can choose the wrong order.", "r²SCAN's large moments on Cr made several metals' volumes over 5% too large in our tests."], "structure": {"cell": {"a": 2.956, "c": 9.037}, "sites": [["Cr", "1a", 0, 0, 0], ["Cr", "2g", 0, 0, 0.3209], ["Cr", "2h", 0.5, 0.5, 0.164], ["Ir", "1d", 0.5, 0.5, 0.5]], "relaxed_in": "r²SCAN", "starting_structure": "a calculated one from the Alexandria database"}, "values": {"unscreened_plasma_energy_of_free_electrons_eV": 2.65, "least_unscreened_plasma_energy_over_polarisations_eV": 2.18, "polarisation_of_plasmon_and_onset": "across c", "lowest_plasmon_eV": 20.51, "interband_onset_eV": null, "reflectance_percent": {"450 nm": 56, "550 nm": 56, "633 nm": 56, "650 nm": 56}, "permittivity_at_633_nm": {"ε1": 14, "ε2": 31}, "interband_ε2": {"0.5 eV": 32, "0.75 eV": 22, "1 eV": 21, "1.25 eV": 25, "1.5 eV": 31, "2 eV": 31, "3 eV": 25, "5 eV": 13}, "colour_CIELAB": {"L*": 80, "a*": -1, "b*": 1, "C*": 1}, "sunlight_absorbed_by_an_opaque_piece_percent": 44, "daylight_through_a_10_nm_film_percent": 13, "width_of_hyperbolic_range_eV": 0.0, "absorption_of_a_small_sphere_in_water_um2_per_um3": {"400 to 700 nm": 8.1, "700 to 1350 nm": 2.6}, "mean_interband_ε2_from_800_to_2500_nm": 25}, "ground_state": {"method": "r²SCAN", "program": "dft", "energy_above_hull_meV_per_atom": 100, "magnetic_order": "ferrimagnetic"}, "notes_on_the_results": {"notes": ["The free electrons' plasma energy is 2.65 eV (2.9 across c and 2.2 along c). The plasmon is given for light polarised across c, where the crystal conducts best. That polarisation's ε₁ first rises through zero at 0.58 eV, but with an ε₂ of 33 that is too damped to count as a plasmon. The lowest zero that is sharp, or has little loss, is the plasmon at 20.51 eV.", "Up to 8 eV, the mean ε₂ of the transitions between bands has a local peak of 35 at 1.7 eV. For light polarised across c, the ε₂ of the transitions between bands is already over 1 at 0.3 eV, the lowest energy that is looked at, so no onset is given. A clear window, in which it stays under 1 just above the plasmon, is looked for only where the plasmon lies under 5 eV.", "The absorption of a small sphere of it in water has no strong, clear peak between 0.5 and 5 eV, but rises to 36 μm² per μm³ by 5 eV. The sphere's plasmon needs ε₁ near −3.5 and a small ε₂.", "From 0.34 eV to 0.58 eV, ε₁ is negative for one polarisation and positive for another, and that is the widest of several such stretches. But to count as hyperbolic it has to be larger in size than ε₂ in both, and no such range is 0.05 eV wide. Within that stretch it comes nearest at 0.43 eV, where ε is −20 + 53i across c and 12 + 32i along c."]}, "run_times": {"this_property": ["r²SCAN single point with independent-particle optics (6 atoms, 1,152 k-points, 103 bands, k·p interpolation between the k-points, spin-polarised): 2.5 min on 4 vCPUs (Intel Xeon)."]}}